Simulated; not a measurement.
{"material": "A free film of tetragonal (P4₂/nmc) Hf0.5Zr0.5O2 with (001) faces, 6 layers of cations thick, at its crystal's own lattice, with 2 × (O added as a peroxide) on each face of the cell", "series": ["A free film of tetragonal (P4₂/nmc) Hf0.5Zr0.5O2 with (001) faces, 6 layers of cations thick, at its crystal's own lattice, with both faces ended alike. What changes is the ending.", "A free film of a compound in the phase tetragonal (P4₂/nmc) with (001) faces, 6 layers of cations thick, at its crystal's own lattice, with 2 × (O added as a peroxide) on each face of the cell. What changes is the compound.", "A free film of Hf0.5Zr0.5O2 with faces that come from the fluorite cube's {100}, 6 layers of cations thick, at its crystal's own lattice, with 2 × (O added as a peroxide) on each face of the cell. What changes is the phase and its face.", "A free film of tetragonal (P4₂/nmc) Hf0.5Zr0.5O2 with (001) faces, 6 layers of cations thick, at its crystal's own lattice, with n × (O added as a peroxide) on each face of the cell. What changes is the number n."], "method": "Plane-wave PAW DFT in VASP 6.6.1, with static nuclei and a 600 eV cutoff, on a neutral periodic film of Zr6Hf6O28 with 14 Å of vacuum and a dipole correction. It was cut from the crystal's r²SCAN+rVV10 structure (indexed on a cell of 3.580, 3.580 and 5.181 Å at 90.0°, 90.0° and 90.0°), with a face of 5.063 × 5.063 Å at 90.0°. Hf and Zr fill alternate planes, which cross the film. Energies are on a 2×2 k-mesh that is shifted off Γ. Levels are on a 2×2 one with Γ, which can miss a band's edge, and so are HSE06's energies, as differences from r²SCAN+rVV10's. One-shot HSE06 is HSE06's energy and levels on r²SCAN+rVV10's orbitals, without self-consistency. There is no vibrational energy, substrate or electrode. The learned potential PET-MAD, with an electrostatic term of ours, relaxed 399 arrangements of a face on 1 cut of the crystal, with the inside held, and then 45 whole films. It also relaxed 8 starts made from the forms that like films take at another thickness or strain, in a smaller cell or in a like compound, or from its own with Hf and Zr exchanged. With steps from PET-MAD, r²SCAN+rVV10 relaxed 4 structures, and this is the lowest that keeps the phase. The others ended +0.07, +0.13 and -0.13 eV from it. No larger cell was searched, and no other phase unless this film or a like one fell into it. Every atom was free, with no symmetry. The other functionals' values are single points on that structure and on its crystal's. By our own marks, a film keeps its phase if at most a twentieth of its middle layers' bonds break, as few are new, and as vectors they lie within 0.3 Å of the crystal's on average, and keep 40% of the differences between their lengths. A bond that moves by over 1.2 Å counts as broken.", "known_errors": ["We have no measured energy for this sort of ending.", "The crystals' ionisation energies in HSE06, one-shot or self-consistent, against 9 from photoemission on oxides and GaN: 7% off on average (our mark is 10%), and 3 are too large in size; the changes between them are 71% off (mark 50%), and 24 of 27 go the right way. This missed our marks.", "A search with twice the effort, from another seed, found a lower form, by over 0.02 J/m², in 3 of 34 films with an ending or moved ions that keep their phase. The largest gain was 0.09 J/m², or 8% of their mean surface energy.", "The records give the forms so found, but a film with no such start may have missed as much.", "In PBEsol, Quantum ESPRESSO's energies for each area differ from VASP's by 1.1% on average, in 82 of our bare films.", "On average over the 306 of our bare Hf0.5Zr0.5O2 films that had both, one-shot HSE06 differs from self-consistent HSE06 by 0.2% in the energy for each area, +0.05 eV (+0.6%) in the ionisation energy and +0.13 eV (+2.4%) in the gap."], "doubts": ["Some of these results are doubtful; see the notes after them."], "thickness_at_the_crystal's_density_nm": 1.55, "r²SCAN+rVV10_phase": "Of the 48 bonds that its middle has as cut, it has broken 0, and it has made 0 new. As vectors they lie 0.03 Å from the crystal's, and have 108% of the differences between their lengths. The coordination there is 6.5. So it keeps its phase. It is only metastable, as another film that was found lies 0.13 eV a cell (11 meV per cation) lower in r²SCAN+rVV10, at the same lattice. Of the 48 bonds that that one's middle has as cut, it has broken 6, and it has made 0 new. As vectors they lie 0.46 Å from the crystal's, and have 127% of the differences between their lengths. The coordination there is 6.6. So it has left its phase, as it was cut. Of the compound's crystals that we calculated, each turned and strained to fit, the nearest to its middle is polar orthorhombic (Pca2₁), with the atoms a root-mean-square 0.07 Å off, and the next is tetragonal (P4₂/nmc), at 0.36 Å.", "energies": {"about": "The film's energy over that of its crystal and the gases, for the area of its two faces, so it's their mean. The cell takes up 2 O2, as free molecules at 0 K.", "surface_energy_J_per_m2": {"r²SCAN+rVV10": 2.072, "r²SCAN": 1.933, "PBEsol": 1.675, "LDA": 1.598, "one-shot HSE06": 1.95, "HSE06": 1.941, "spread_as_percent_of_the_main_value": 23}, "the_compound's_usual_phase": "monoclinic (P2₁/c)", "the_film's_energy_over_that_phase's_crystal_and_the_gases_meV_per_cation": {"r²SCAN+rVV10": 647.0, "r²SCAN": 629.0, "PBEsol": 553.3, "LDA": 510.6, "one-shot HSE06": 645.7, "HSE06": 641.8}, "its_own_crystal's_part_of_that_meV_per_cation": {"r²SCAN+rVV10": 94.5, "r²SCAN": 113.7, "PBEsol": 106.7, "LDA": 84.5, "one-shot HSE06": 125.5, "HSE06": 124.3}, "coverage": "7.80 × (O added as a peroxide) per nm²", "energy_of_the_change_from_the_bare_film_eV": {"for": "each (O added as a peroxide)", "r²SCAN+rVV10": 0.296, "r²SCAN": 0.405, "PBEsol": 0.224, "LDA": -0.085, "one-shot HSE06": 0.522, "HSE06": 0.514, "methods_agree_on_the_sign": "no"}}, "r²SCAN+rVV10_stress": {"about": "The film's stress beyond its crystal's, as the mean of its two faces. It's positive where a face would shrink, and x is along the cell's first axis.", "surface_stress_N_per_m": {"xx": -0.98, "yy": -0.79, "xy": -2.91}}, "levels_eV": {"the_top's_vacuum_over_the_bottom's": {"r²SCAN+rVV10": 0.0, "r²SCAN": 0.0, "PBEsol": 0.0, "LDA": 0.0, "HSE06": 0.0}, "about_the_edges": "Against the vacuum beside each face. The film's own edges are its last filled and first empty levels, wherever in the film they lie. The crystal's edges are those of the bulk, placed by the mean potential at the middle layers' cations, so they leave out surface states and confinement.", "the_film's_own_edges": {"r²SCAN+rVV10": {"top": {"ionisation_energy": 7.94, "electron_affinity": 4.46}, "bottom": {"ionisation_energy": 7.94, "electron_affinity": 4.45}, "gap": 3.49}, "one-shot HSE06": {"top": {"ionisation_energy": 8.82, "electron_affinity": 3.94}, "bottom": {"ionisation_energy": 8.82, "electron_affinity": 3.93}, "gap": 4.88}, "HSE06": {"top": {"ionisation_energy": 8.85, "electron_affinity": 4.16}, "bottom": {"ionisation_energy": 8.85, "electron_affinity": 4.16}, "gap": 4.69}}, "the_crystal's_edges": {"r²SCAN+rVV10": {"top": {"ionisation_energy": 9.4, "electron_affinity": 4.59}, "bottom": {"ionisation_energy": 9.4, "electron_affinity": 4.59}, "gap": 4.81}, "one-shot HSE06": {"top": {"ionisation_energy": 10.11, "electron_affinity": 4.08}, "bottom": {"ionisation_energy": 10.11, "electron_affinity": 4.07}, "gap": 6.03}, "HSE06": {"top": {"ionisation_energy": 10.24, "electron_affinity": 4.3}, "bottom": {"ionisation_energy": 10.24, "electron_affinity": 4.3}, "gap": 5.94}}, "change_in_the_crystal's_ionisation_energy_from_the_bare_film_as_the_faces'_mean": {"r²SCAN+rVV10": 1.18, "one-shot HSE06": 1.18, "HSE06": 1.3, "methods_agree_on_the_sign": "yes"}, "a_triplet's_energy_over_this_state_in_r²SCAN+rVV10": "about 4.0. "}, "r²SCAN+rVV10_structure": {"about": "Coordinations are Hoppe's effective ones, with their weighted bond lengths. An anion's charge is Bader's, with its hydrogens'. A face's anions are those down to 1.2 Å under its outer layer of cations.", "space_group_within_0.05_A": "Pc", "its_cut_leaves_two_like_faces": true, "the_crystal": {"coordination": 6.7, "bond_A": 2.15, "bader_charge_e": 2.68, "anions": ["8 O on 4 cations at 2.22 Å, -1.34 e"]}, "layers_of_cations_from_the_top": {"coordination": [6.5, 6.2, 6.5, 6.5, 6.2, 6.5], "bond_A": [2.102, 2.129, 2.141, 2.141, 2.129, 2.102], "bader_charge_e": [2.6, 2.67, 2.67, 2.67, 2.67, 2.6]}, "spacings_between_them_A": [2.609, 2.598, 2.598, 2.598, 2.609], "their_changes_from_the_crystal's_percent": [0.7, 0.3, 0.3, 0.3, 0.7], "each_face's_anions_and_any_foreign_ones_inside": {"top": ["2 O on 4 cations at 2.24 Å, -1.34 e", "1 O of a peroxide on 1 cation at 2.02 Å, -0.48 e", "3 O of a peroxide on 2 cations at 2.13 Å, -0.70 e"], "bottom": ["2 O on 4 cations at 2.24 Å, -1.34 e", "1 O of a peroxide on 1 cation at 2.02 Å, -0.48 e", "3 O of a peroxide on 2 cations at 2.13 Å, -0.70 e"]}, "cell_A": [[5.063, 0.0, 0.0], [0.0, 5.063, 0.0], [0.0, 0.0, 30.9]], "fractional_positions": {"O": "0.3869 0.6082 0.7729; 0.8876 0.3142 0.7453; 0.6783 0.1053 0.7449; 0.2423 0.7522 0.7399; 0.2707 0.2574 0.6790; 0.7389 0.7226 0.6785; 0.7750 0.2223 0.6594; 0.2185 0.7750 0.6563; 0.2430 0.2602 0.5935; 0.7444 0.7546 0.5930; 0.7441 0.2567 0.5758; 0.2440 0.7594 0.5743; 0.2441 0.2501 0.5093; 0.7460 0.7581 0.5085; 0.7460 0.2581 0.4915; 0.2442 0.7502 0.4907; 0.2444 0.2599 0.4257; 0.7447 0.7572 0.4242; 0.7448 0.2551 0.4071; 0.2437 0.7607 0.4065; 0.2192 0.2750 0.3437; 0.7757 0.7225 0.3406; 0.7394 0.2227 0.3215; 0.2714 0.7573 0.3210; 0.2428 0.2522 0.2601; 0.6788 0.6054 0.2551; 0.8882 0.8144 0.2547; 0.3870 0.1079 0.2271", "Zr": "0.5283 0.4668 0.7162; 0.4894 0.0057 0.6260; 0.4926 0.5067 0.5418; 0.4926 0.0067 0.4582; 0.4897 0.5060 0.3740; 0.5288 0.9669 0.2838", "Hf": "0.0018 0.9929 0.7048; 0.9877 0.5051 0.6262; 0.9913 0.0071 0.5423; 0.9913 0.5071 0.4577; 0.9880 0.0054 0.3738; 0.0023 0.4930 0.2952"}}, "notes_on_the_results": {"doubts": ["The bare film that its change counts from is only metastable, 0.13 J/m² over one that has left the phase, in r²SCAN+rVV10.", "No barrier towards the lower film was calculated, so this one may only rest on a shoulder on the way there."]}, "run_times": ["a crystal's r²SCAN+rVV10 relaxation in VASP, with steps from PET-MAD, 6 runs (12 to 24 atoms): 246 to 776 s each on 16 vCPUs (AMD EPYC, Intel Xeon).", "a search of the faces with the learned potential PET-MAD, 5 runs (36 to 40 atoms): 129 to 476 s each on 16 vCPUs (AMD EPYC, Intel Xeon).", "a film's r²SCAN+rVV10 relaxation in VASP, with steps from PET-MAD, 6 runs (36 to 40 atoms): 486 to 882 s each on 16 vCPUs (AMD EPYC, Intel Xeon).", "relaxations with the learned potential PET-MAD, 5 runs (36 to 40 atoms): 34 to 50 s each on 8 vCPUs (AMD EPYC, Intel Xeon).", "a film's single points in VASP, in r²SCAN+rVV10, r²SCAN, PBEsol and the LDA, with Bader's charges by critic2, 2 runs (36 to 40 atoms): 443 to 789 s each on 16 vCPUs (AMD EPYC, Intel Xeon).", "a film's r²SCAN+rVV10 single point in VASP, as a triplet (40 atoms): 1,171 s on 16 vCPUs (AMD EPYC).", "a film's one-shot HSE06 single point in VASP, after one in r²SCAN+rVV10, 2 runs (36 to 40 atoms): 294 to 416 s each on 16 vCPUs (AMD EPYC, Intel Xeon).", "a film's HSE06 single point in VASP, after one in r²SCAN+rVV10, 2 runs (36 to 40 atoms): 1,664 to 3,729 s each on 32 vCPUs (AMD EPYC).", "a crystal's single points in VASP, in r²SCAN+rVV10, r²SCAN, PBEsol and the LDA, with Bader's charges by critic2 (12 atoms): 248 s on 8 vCPUs (AMD EPYC).", "a crystal's one-shot HSE06 single point in VASP, after one in r²SCAN+rVV10, 3 runs (12 atoms): 81 to 210 s each on 8 vCPUs (AMD EPYC, Intel Xeon).", "a crystal's HSE06 single point in VASP, after one in r²SCAN+rVV10 (12 atoms): 675 s on 16 vCPUs (Intel Xeon).", "a crystal's single points in VASP, in r²SCAN+rVV10, r²SCAN, PBEsol and the LDA, with Bader's charges by critic2, 2 runs (12 atoms): 173 to 322 s each on 16 vCPUs (AMD EPYC).", "a crystal's HSE06 single point in VASP, after one in r²SCAN+rVV10, 2 runs (12 atoms): 929 to 1,225 s each on 32 vCPUs (AMD EPYC).", "a molecule's r²SCAN+rVV10 relaxation in VASP, with steps from PET-MAD, and its single points in the other functionals (2 atoms): 832 s on 16 vCPUs (AMD EPYC)."]}